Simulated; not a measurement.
{"material": "Na(110) on Mo-ended Mo₃Si(110) (A15 structure)", "family": "metal films on silicides and a germanide", "design": {"metal": "Na(110)", "substrate": "Mo3Si(110):Mo"}, "interface": "Na(110) on Mo-ended Mo₃Si(110) (A15 structure)", "metal_structure": "bcc", "model": "A clean film on a clean face, at 0 K. It is strained to a common cell with at least six of its atoms to a layer, and never to a smaller one or a multiple of that, even where the two lattices match, so it usually meets the face at many different sites. The work of adhesion is the work to part them, or twice the metal's surface energy if that is less. The contact angle follows from it by the Young–Dupré equation.", "method": "r²SCAN+rVV10 with PAW at 450 eV, in the DFT code. The learned potential PET-MAD searched for the face's reconstruction and the film's placing, and DFT relaxed the lowest that it found, with the ceramic's lower half held and the film's outer layers rigid. There is no dipole correction. Each material's crystal and surface energy, and an insulator's band edges, were calculated once beforehand, and aren't among this design's timed runs.", "check_against_measurements": {"summary": "No measurement of wetting was found for these crystals, so the values are unchecked. On insulating oxides and halides, the same method's changes were 0.73 J/m² off, against 0.84 for predicting none.", "properties": {}}, "warnings": ["This face's ending names its highest atoms, or an ionic crystal's highest cation, which needn't make up its whole outer plane."], "caution": "Some of these results are doubtful; see the notes after them.", "work_of_adhesion_J_per_m2": 0.53, "work_to_part_J_per_m2": 1.47, "work_to_part_before_sides_relax_J_per_m2": 1.69, "work_to_part_by_PET_MAD_J_per_m2": 1.21, "given_back_as_sides_relax_J_per_m2": {"film": 0.19, "ceramic": 0.02}, "contact_angle_degrees": 0, "metal_surface_energy_J_per_m2": 0.26, "ceramic_surface_energy_mean_of_both_faces_J_per_m2": 3.19, "first_layer_above_highest_ceramic_atom_angstrom": 2.11, "first_layer_to_nearest_ceramic_atom": {"Na–Mo": {"least_angstrom": 3.1, "mean_angstrom": 3.16, "film_atoms": 8, "film_atoms_near_the_least": 8, "near_means_within_angstrom": 0.35}, "Na–Si": {"least_angstrom": 4.95, "mean_angstrom": 5.2, "film_atoms": 8, "film_atoms_near_the_least": 6, "near_means_within_angstrom": 0.35}}, "in_the_top_angstrom_of_a_cell_of_the_bare_face": "4 Mo", "area_angstrom2": 100.8, "film_principal_strains": [0.0028, 0.0028], "angle_as_laid_between_film_shortest_in_plane_bond_and_face_shortest_repeat_degrees": 0.0, "k_mesh": [3, 2, 1], "crystals": ["Mo₃Si is indexed in Pm-3n, with a = 4.874 Å, as DFT relaxed it. It started from the Crystallography Open Database's entry 1539541, which PET-MAD relaxed first."], "structure_relaxed_by_PET_MAD": {"cell_angstrom": [[6.893, -4.874, 0.0], [6.893, 9.748, 0.0], [0.0, 0.0, 31.532]], "elements": ["Mo", "Mo", "Mo", "Mo", "Mo", "Mo", "Mo", "Mo", "Mo", "Mo", "Mo", "Mo", "Mo", "Mo", "Mo", "Mo", "Mo", "Mo", "Si", "Si", "Si", "Si", "Si", "Si", "Mo", "Mo", "Mo", "Mo", "Mo", "Mo", "Mo", "Mo", "Mo", "Mo", "Mo", "Mo", "Mo", "Mo", "Mo", "Mo", "Mo", "Mo", "Si", "Si", "Si", "Si", "Si", "Si", "Mo", "Mo", "Mo", "Mo", "Mo", "Mo", "Mo", "Mo", "Mo", "Mo", "Mo", "Mo", "Mo", "Mo", "Mo", "Mo", "Mo", "Mo", "Si", "Si", "Si", "Si", "Si", "Si", "Na", "Na", "Na", "Na", "Na", "Na", "Na", "Na", "Na", "Na", "Na", "Na", "Na", "Na", "Na", "Na", "Na", "Na", "Na", "Na", "Na", "Na", "Na", "Na", "Na", "Na", "Na", "Na", "Na", "Na", "Na", "Na"], "positions_angstrom": [[4.199, 2.499, 14.684], [11.038, 2.293, 14.674], [4.071, -2.269, 14.638], [6.087, 4.818, 14.732], [13.154, 4.624, 14.674], [6.16, 0.208, 14.722], [8.579, -1.227, 13.769], [8.618, 3.662, 13.776], [8.612, 8.528, 13.785], [1.725, 1.237, 13.789], [8.607, 1.214, 13.783], [8.604, 6.064, 13.774], [5.989, 2.443, 13.142], [5.98, 7.3, 13.164], [5.976, -2.454, 13.179], [4.343, 4.864, 13.14], [11.263, 4.883, 13.184], [4.361, -0.005, 13.176], [6.879, 4.875, 12.175], [13.788, 4.876, 12.159], [6.878, -0.0, 12.172], [3.448, 2.432, 12.163], [10.343, 2.441, 12.163], [3.44, -2.44, 12.144], [7.728, -2.44, 11.328], [7.739, 2.441, 11.314], [7.736, 7.304, 11.317], [9.482, -0.004, 11.309], [9.497, 4.873, 11.327], [2.597, 0.006, 11.32], [5.169, 3.655, 10.477], [12.062, 3.652, 10.496], [5.17, -1.218, 10.497], [5.17, 1.22, 10.485], [5.168, 6.089, 10.481], [5.17, -3.659, 10.496], [2.585, 2.437, 9.588], [9.478, 2.437, 9.588], [9.478, 7.311, 9.588], [7.755, 0.0, 9.588], [7.755, 4.874, 9.588], [0.862, 0.0, 9.588], [10.339, 0.0, 8.712], [10.339, 4.874, 8.712], [3.446, 0.0, 8.712], [6.894, -2.437, 8.712], [6.894, 2.437, 8.712], [6.894, 7.311, 8.712], [4.4, 2.437, 7.866], [11.294, 2.437, 7.866], [4.4, -2.437, 7.866], [5.939, 4.874, 7.866], [12.832, 4.874, 7.866], [5.939, 0.0, 7.866], [8.616, -1.219, 7.016], [8.616, 3.656, 7.016], [1.723, -1.219, 7.016], [1.724, 1.218, 7.016], [8.616, 1.218, 7.016], [8.616, 6.092, 7.016], [6.116, 2.436, 6.063], [6.116, 7.31, 6.063], [6.116, -2.438, 6.063], [4.223, 4.874, 6.063], [11.116, 4.874, 6.063], [4.223, -0.0, 6.063], [6.809, 4.874, 5.5], [13.702, 4.874, 5.5], [6.809, -0.001, 5.5], [3.53, 2.437, 5.5], [10.423, 2.437, 5.5], [3.53, -2.437, 5.5], [12.006, -2.144, 17.682], [6.827, -2.529, 16.423], [14.637, 2.246, 16.573], [11.756, 1.615, 17.639], [9.359, -0.325, 16.633], [9.915, -4.736, 16.562], [10.449, 4.936, 16.46], [14.886, -2.149, 16.678], [13.858, -2.809, 20.363], [10.113, -3.891, 20.193], [17.328, 2.352, 19.358], [13.974, 0.828, 20.132], [10.299, -0.229, 20.317], [6.88, -1.418, 20.03], [13.6, 4.616, 19.164], [10.233, 3.529, 20.138], [11.939, -1.594, 23.056], [8.492, -2.812, 23.056], [15.385, 3.281, 23.056], [11.939, 2.062, 23.056], [8.492, 0.844, 23.056], [11.939, -5.249, 23.056], [11.939, 5.718, 23.056], [15.385, -0.375, 23.056], [13.662, -2.812, 26.032], [10.216, -4.03, 26.032], [17.109, 2.062, 26.032], [13.662, 0.844, 26.032], [10.216, -0.375, 26.032], [6.769, -1.594, 26.032], [13.662, 4.499, 26.032], [10.216, 3.281, 26.032]]}, "structure_relaxed_by_DFT": {"cell_angstrom": [[6.893, -4.874, 0.0], [6.893, 9.748, 0.0], [0.0, 0.0, 31.532]], "elements": ["Mo", "Mo", "Mo", "Mo", "Mo", "Mo", "Mo", "Mo", "Mo", "Mo", "Mo", "Mo", "Mo", "Mo", "Mo", "Mo", "Mo", "Mo", "Si", "Si", "Si", "Si", "Si", "Si", "Mo", "Mo", "Mo", "Mo", "Mo", "Mo", "Mo", "Mo", "Mo", "Mo", "Mo", "Mo", "Mo", "Mo", "Mo", "Mo", "Mo", "Mo", "Si", "Si", "Si", "Si", "Si", "Si", "Mo", "Mo", "Mo", "Mo", "Mo", "Mo", "Mo", "Mo", "Mo", "Mo", "Mo", "Mo", "Mo", "Mo", "Mo", "Mo", "Mo", "Mo", "Si", "Si", "Si", "Si", "Si", "Si", "Na", "Na", "Na", "Na", "Na", "Na", "Na", "Na", "Na", "Na", "Na", "Na", "Na", "Na", "Na", "Na", "Na", "Na", "Na", "Na", "Na", "Na", "Na", "Na", "Na", "Na", "Na", "Na", "Na", "Na", "Na", "Na"], "positions_angstrom": [[4.201, 2.491, 14.635], [11.057, 2.398, 14.642], [4.112, -2.361, 14.636], [6.088, 4.824, 14.688], [13.098, 4.715, 14.661], [6.159, 0.13, 14.678], [8.596, -1.227, 13.721], [8.63, 3.665, 13.721], [8.624, 8.531, 13.725], [1.723, 1.221, 13.731], [8.619, 1.218, 13.708], [8.62, 6.075, 13.722], [6.014, 2.447, 13.129], [5.995, 7.296, 13.144], [5.987, -2.439, 13.182], [4.326, 4.866, 13.136], [11.245, 4.87, 13.182], [4.354, 0.004, 13.162], [6.883, 4.875, 12.139], [13.774, 4.877, 12.134], [6.877, -0.006, 12.134], [3.446, 2.43, 12.122], [10.348, 2.442, 12.118], [3.459, -2.441, 12.119], [7.706, -2.443, 11.304], [7.721, 2.441, 11.284], [7.717, 7.309, 11.294], [9.508, -0.003, 11.284], [9.521, 4.88, 11.3], [2.622, -0.002, 11.297], [5.169, 3.656, 10.465], [12.061, 3.655, 10.469], [5.171, -1.218, 10.469], [5.168, 1.219, 10.469], [5.171, 6.09, 10.467], [5.171, -3.657, 10.469], [2.585, 2.437, 9.588], [9.478, 2.437, 9.588], [9.478, 7.311, 9.588], [7.755, 0.0, 9.588], [7.755, 4.874, 9.588], [0.862, 0.0, 9.588], [10.339, 0.0, 8.712], [10.339, 4.874, 8.712], [3.446, 0.0, 8.712], [6.894, -2.437, 8.712], [6.894, 2.437, 8.712], [6.894, 7.311, 8.712], [4.4, 2.437, 7.866], [11.294, 2.437, 7.866], [4.4, -2.437, 7.866], [5.939, 4.874, 7.866], [12.832, 4.874, 7.866], [5.939, 0.0, 7.866], [8.616, -1.219, 7.016], [8.616, 3.656, 7.016], [1.723, -1.219, 7.016], [1.724, 1.218, 7.016], [8.616, 1.218, 7.016], [8.616, 6.092, 7.016], [6.116, 2.436, 6.063], [6.116, 7.31, 6.063], [6.116, -2.438, 6.063], [4.223, 4.874, 6.063], [11.116, 4.874, 6.063], [4.223, 0.0, 6.063], [6.809, 4.874, 5.5], [13.702, 4.874, 5.5], [6.809, -0.001, 5.5], [3.53, 2.437, 5.5], [10.423, 2.437, 5.5], [3.53, -2.437, 5.5], [11.901, -2.104, 17.68], [6.924, -2.51, 16.49], [14.596, 2.384, 16.489], [11.826, 1.72, 17.635], [9.538, -0.179, 16.477], [10.088, -4.831, 16.524], [10.395, 4.934, 16.555], [14.74, -2.223, 16.561], [13.883, -2.803, 20.284], [10.107, -3.891, 20.181], [17.301, 2.317, 19.498], [14.011, 0.835, 20.08], [10.29, -0.189, 20.254], [6.927, -1.396, 19.91], [13.637, 4.618, 19.359], [10.208, 3.511, 20.133], [11.954, -1.59, 23.027], [8.507, -2.809, 23.027], [15.4, 3.284, 23.027], [11.954, 2.066, 23.027], [8.507, 0.847, 23.027], [11.954, -5.246, 23.027], [11.954, 5.721, 23.027], [15.4, -0.372, 23.027], [13.677, -2.809, 26.004], [10.23, -4.027, 26.004], [17.123, 2.066, 26.004], [13.677, 0.847, 26.004], [10.23, -0.372, 26.004], [6.784, -1.59, 26.004], [13.677, 4.502, 26.004], [10.23, 3.284, 26.004]]}, "work_of_adhesion_is_capped": "The calculated work to part is larger than the metal's own work of cohesion, so the work of adhesion is the latter. The work to part is the interface's, and a margin of under about 0.1 J/m² doesn't settle which would break first.", "notes_on_the_results": {"warnings": ["The first layer's atoms have moved sideways against one another by 1.1 Å in rms, so that layer has turned or rearranged under the rest of the film, and the results are for that structure. In PET-MAD this placing takes 1.21 J/m² to part, against a median of 1.20 for all 16."]}, "run_times": ["search of a film's placings with PET-MAD (104 atoms): 71 s on 16 vCPUs (AMD EPYC).", "r²SCAN+rVV10 relaxation of a slab, 5 runs (32 to 104 atoms): 28 to 659 s each on 16 vCPUs (Intel Xeon)."]}